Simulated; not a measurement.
{"formula": "BaTiO3", "space_group": "Amm2", "property": "point defect", "of": {"defect": "N on O's site", "site": ["O", "4e", 0.5, 0.243, 0.2713]}, "method": {"name": "r²SCAN supercell at one k-point, searched from several starting structures in PBEsol, relaxed in VASP, given its energies by single points in our DFT code, corrected for its size, and set against HSE06's band edges, with VASP's changes of energy in a larger supercell of 130 atoms", "program": "VASP 6.6.1 for the supercells' structures, with our DFT code for their energies, our DFT code for the band edges and the permittivity, and pydefect 0.10.1 for the correction", "known_error": "Twenty-four acceptors' levels were 0.26 eV from measured ones on average, and mostly too deep; formation energies were 0.5 eV off for Schottky and Frenkel pairs, nearly all in halides, and a like calculation of neutral oxygen vacancies was 0.8 eV off; those tests had no larger supercell, with which 21 acceptors' error fell from 0.22 to 0.16 eV. All those tests but the oxygen vacancies' had VASP's energies for the supercells, and not our DFT code's. The cells weren't relaxed again in our DFT code, which would usually change the energies only slightly. A capture's relaxation and emission peak are more sensitive to that."}, "notes": ["The remaining notes are on the crystal's structure and ground state.", "The gap in r²SCAN is typically 20 to 30% too narrow, by our tests."], "caution": "Some of these results are doubtful; see the notes after them.", "values": {"host_band_gap_eV": 3.75, "stable_charges": null, "transition_levels": [{"charges": "+3/+2", "above_valence_band_eV": 1.51, "below_conduction_band_eV": 2.23}, {"charges": "+2/+1", "above_valence_band_eV": null, "below_conduction_band_eV": null}, {"charges": "+1/-1", "above_valence_band_eV": null, "below_conduction_band_eV": null}], "formation_energy_with_fermi_level_at_valence_band_top_eV": {"+3": -2.63, "+2": -1.11, "+1": null, "0": 2.14, "-1": 3.76}, "formation_energy_with_fermi_level_in_mid_gap_eV": null, "growth_for_these_energies": {"favours_the_defect": "most", "chemical_potentials_from_elements_at_0_K_eV": {"N": -1.03, "O": -4.11}, "in_equilibrium_with": ["N₂ gas at 1000 K and 1 bar", "solid TiN from the Materials Project", "solid Ba₂TiO₄ from the Materials Project"]}, "unpaired_electrons": {"+3": 0, "+2": 1, "+1": 0, "-1": 0}, "capture_of_a_carrier": {"charge_before": 0, "captures": "electron", "zero_phonon_line_eV": 2.13, "relaxation_energy_eV": 1.08, "mean_phonon_energy_meV": 56, "huang_rhys_factor": 19.1, "classical_barrier_to_nonradiative_capture_eV": 0.25, "emission_peak_if_radiative_eV": 1.05, "emission_width_at_300_K_eV": 0.65}}, "structure": {"cell": {"a": 3.963, "b": 5.716, "c": 5.749}, "sites": [["Ba", "2a", 0, 0, 0], ["Ti", "2b", 0.5, 0, 0.4844], ["O", "2a", 0, 0, 0.5181], ["O", "4e", 0.5, 0.243, 0.2713]], "relaxed_in": "r²SCAN", "starting_structure": "a measured one from the Crystallography Open Database"}, "ground_state": {"method": "r²SCAN", "program": "our DFT code", "energy_above_hull_meV_per_atom": 0, "magnetic_order": "none"}, "notes_on_the_results": {"notes": ["By its imaginary polar vibration the perfect crystal would distort at 0 K, and these numbers are for the undistorted form.", "Charges from +3 to −1 were calculated, in a supercell of 60 atoms whose images lie 9.8 Å apart. There, at one mean-value k-point, away from Γ, VASP relaxed 60 defect structures with PBEsol, and then, with r²SCAN, the best at each charge that the defect held. A relaxation stops, often at its first step in the second functional, once it is predicted to gain under 4 meV more in the first or 8 meV in the second, and that gain is counted. One that runs out of steps may have up to 50 meV left. The size correction (after Kumagai and Oba) uses a static permittivity taken as 22 to over 200 by axis. In our DFT code's perturbation theory with r²SCAN a polar vibration is imaginary, at 74i cm⁻¹, so the crystal has no static permittivity of its own, and that vibration is taken as real and very soft. Each of two sites of O had its own search through the charges. The numbers here are for the site O2, on which the defect costs least in r²SCAN, to within 0.05 eV, at a charge of 0.", "Aligned by the mean electrostatic potential, HSE06's valence-band top lies 0.71 eV below r²SCAN's, and its conduction-band bottom 0.42 eV above r²SCAN's, whose gap is 2.62 eV with the supercell's settings. Unless it is said below, a deep level stays put while those edges move, so its depth changes by that edge's shift.", "The formation energies and levels are from single points in our DFT code with r²SCAN, at the same k-point, on the structures that VASP relaxed: the perfect cell's and the defect's at charges of +3, +2, +1, 0 and −1. The elements' energies are our DFT code's too, as the chemical potentials are. The structures, the spins, the orbitals that decide which states count, the changes in the larger supercell and the relaxation that follows a capture are VASP's. So are r²SCAN's own gap and band edges above. Any other structure's energy is VASP's, plus the two codes' difference at the nearest of those charges.", "With r²SCAN, VASP also relaxed the states that are stable or nearly so in a larger supercell, of 130 atoms whose images lie 12.6 Å apart, and corrected them likewise. That changed their energies by −0.08 eV at +3, −0.06 eV at +2, +0.01 eV at +1, +0.02 eV at 0 and +0.05 eV at −1. The results include those changes, while the structures, the relaxation that follows a capture and any other state's energy are the first cell's. Counting from the valence-band top, the first cell alone gave (+3/+2) at 1.49 eV; (+2/0) at 1.58 eV; (0/−1) at 1.59 eV. Not all of that is settled.", "At a charge of −1, it has 2 Ti at 1.86 to 1.93 Å, where O had 2 Ti at 1.85 to 2.21 Å. At a charge of +2, with one unpaired electron and 58% of the atoms' spin on one N, it has 1 O at 1.36 Å and 1 Ti at 2.28 Å, where O had 2 Ti at 1.85 to 2.21 Å (of which 1 Ti is now 2.12 Å away), and one O atom has moved 1.4 Å towards the defect's site. At a charge of +3, it has 2 O at 1.42 to 1.50 Å and 1 Ti at 1.92 Å, where O had 2 Ti at 1.85 to 2.21 Å (of which 1 Ti is now 3.58 Å away), and lies 1.5 Å off the site.", "At a charge of +1 it or the atoms near it can rearrange, but the best such structure that was found misses being stable by 0.49 eV where it comes nearest: it has 1 O at 1.49 Å and 2 Ti at 2.03 to 2.09 Å, where O had 2 Ti at 1.85 to 2.21 Å, and one O atom has moved 1.2 Å towards the defect's site.", "At a charge of 0 the defect can capture an electron from the conduction-band bottom, which frees 2.13 eV. The atoms then move, by 2.0 amu^½ Å in mass-weighted distance, and give 1.08 eV to phonons, so the emission peaks at 1.05 eV. Of that relaxation, 0.37 eV is the correction for the cell's size, mostly for the ions' polarisation beyond it. The motion and its forces are only those within the cell. By the forces that set off that motion, the phonons' mean energy is 56 meV, and so the Huang–Rhys factor is 19. That makes the band 0.58 eV wide at half its height in the cold, and 0.65 eV at 300 K. The two states' parabolas cross 0.25 eV up, which is the classical barrier to capture without light. Any error in HSE06's gap passes into these energies. This capture is at the level (0/−1), 1.62 eV above the valence-band top and 2.13 eV below the conduction-band bottom. That isn't among the levels above, since the state at a charge of 0 misses being stable by 0.00 eV where it comes nearest. In that state, with one unpaired electron and 62% of the atoms' spin on one N, it has 2 Ti at 2.02 to 2.09 Å and 4 Ba at 2.81 to 2.90 Å, where O had 2 Ti at 1.85 to 2.21 Å and 4 Ba at 2.80 to 2.88 Å. Stiff modes rule the phonons' mean energy, so the Huang–Rhys factor is a lower bound. In our tests in GaN, this method's emission peaks were 0.15 to 0.9 eV too low.", "The levels on the other site are only for information, and are from r²SCAN's energies in the first supercell, counted from HSE06's valence-band top. On O1 it costs 0.04 eV more in mid-gap, and has (+3/+2) at 1.46 eV; (+2/−1) at 1.60 eV.", "The closed shell at a charge of +1 came out unstable beside a stable open one, from whose structure it wasn't started. So a lower form or spin of it may have been missed, and its energy and levels aren't settled. That charge may be the lowest in mid-gap, so the energy there isn't settled.", "These numbers aren't settled, and are only for information. The charges that came out stable are +3, +2 and −1. With the Fermi level at the valence-band top, the formation energy came out at 1.00 eV at a charge of +1. Counted from the valence-band top, the runs put the level (+2/−1) at 1.62 eV. In mid-gap the formation energy came out at 1.89 eV.", "N₂ and O₂ are taken as no richer than at 1000 K and 1 bar, and all else is at 0 K. With the Fermi level less than 0.88 eV above the valence-band top its energy is below zero, so it would form until it had pushed the Fermi level back.", "No charge more positive than +3 was calculated, though it may reach one, so a level may be missing, and the formation energy too high. Only the nearest neighbours are listed, so longer bonds may be left out. An element's sites are numbered in the order in which the structure lists them. In such a compound of Ti, HSE06's gap may be too wide as well as too narrow, and the levels' depths err with it. The edges' error also passes into the formation energies of charged states, and of those with a shallow or localised carrier."]}, "run_times": {"this_property": ["Our DFT code, r²SCAN single point, 8 runs: from 5 s (5 atoms, 128 k-points) to 65 s (60 atoms, 1 k-point) on 4 vCPUs, summing to 2.8 min.", "Our DFT code, HSE06 single point with band energies (5 atoms, 128 k-points, bands at 1 k-point): 14 s on 16 vCPUs (AMD EPYC).", "Our DFT code, r²SCAN single point with band energies (5 atoms, 250 k-points, bands at 4 k-points): 5 s on 4 vCPUs (AMD EPYC).", "Our DFT code, r²SCAN DFPT Γ-point phonons, permittivity and Born charges with their ground state (5 atoms, 128 k-points, further k-points of its own for the field's response): 18 s on 4 vCPUs (AMD EPYC).", "pydefect, finite-size charge corrections, 66 runs: 2 to 5 s each on 4 vCPUs, summing to 3.2 min.", "Its runs, timed or not, include those on the perfect crystal, and any on an element, but not those behind its hull of competing phases."]}}